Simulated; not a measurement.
{"material": "Fm-3m Ag(111) on Pm-3m ScRh₃(111)", "family": "joints between two conductors", "design": {"substrate": "ScRh3", "film": "Ag", "fit": 1}, "method": "One abrupt interface between two stoichiometric slabs in vacuum, at 0 K, with the film strained to the substrate. Indices are on the axes of each space group's standard setting. Each crystal was relaxed beforehand in r²SCAN+rVV10 in VASP. The learned potential PET-MAD ranked its faces and endings, and with D3 chose the arrangement, and but for magnetic metals and some other magnets set the film's thinning and inner displacements and each slab's far face, which DFT holds as they are. r²SCAN+rVV10 in our DFT code (PAW, 480 eV, dipole correction) relaxed up to 6 Å on each side of the interface, and the same atoms of each slab alone, for up to three pairs of endings. The values are those of the pair with the highest work of separation less the cost of its two cuts, which is the potential's less what the bare slabs gain in DFT.", "check_against_measurements": {"summary": "The works were compared with published values for 30 pairs. The 6 pairs of solid elements, whose values rest on estimated surface energies, were 0.27 J/m² off (root mean square), but the 24 of a metal on a carbide, nitride or boride, mostly measured as liquid drops and then raised by 28% (the median by which the solid metals' calculated surface energies exceed their liquids' measured surface tensions), were 1.3 J/m² too high on average, and their differences hardly beat predicting none (1.15 against 1.26 J/m²). The work functions of 41 faces, nearly all of elements, were 0.31 eV off, and 0.11 eV too low on average. Works between other compounds, and the distance, are unchecked. About a fifth of the library was added after this comparison: most of its magnets, ordered alloys and semimetals, every crystal of over 24 atoms, and those with Pr, Nd or a noble gas.", "properties": {"work of separation": {"bar": "missed, with an error in a change of 1.18 J/m², against a bar of 0.45 and 1.44 for predicting no change", "least_change_taken_as_resolved": "1.45 J/m²"}, "contact potential": {"bar": "missed, with an error in a change of 0.41 eV, against a bar of 0.30 and 0.82 for predicting no change", "least_change_taken_as_resolved": "0.45 eV"}}}, "warnings": ["Nothing tests how far the two crystals would react in time, or whether this interface could be grown. Other faces, endings or oxygen contents can give very different values."], "substrate": {"formula": "ScRh3", "space_group": "Pm-3m", "lattice_lengths_A": [3.891, 3.891, 3.891], "face": "(111)", "cells_in_the_ending": 1, "outer_planes_before_relaxing": "ScRh₃, ScRh₃ at 2.2 Å", "on_the_relaxed_bare_face": "each element's outermost atom lies at a depth of 0.0 Å for Sc and 0.1 Å for Rh", "bare_work_function_eV": 4.33}, "film": {"formula": "Ag", "space_group": "Fm-3m", "lattice_lengths_A": [4.083, 4.083, 4.083], "face": "(111)", "cells_in_the_ending": 1, "outer_planes_before_relaxing": "Ag, Ag at 2.4 Å", "note": "The lattice lengths are the unstrained crystal's, and the bare levels the strained film's.", "bare_work_function_eV": 4.72}, "fit": "4 cells of Ag(111) on 1 of ScRh₃(111), with [01-1] along [10-1], in 26.2 Å² and 44 atoms; the film is strained by −4.7% and −4.7% in the plane and +3.9% along its normal", "values": {"work_of_separation_J_per_m2": 2.98, "shortest_distance_across_A": 2.81, "contact_potential_eV": 0.39}, "standard_errors": {}, "definitions": {"work_of_separation_J_per_m2": "The energy to part the interface into two relaxed slabs, with the film still strained.", "shortest_distance_across_A": "The shortest distance between an atom of the substrate and one of the film.", "contact_potential_eV": "The film's work function less the substrate's, on the bare faces that join."}, "search": ["the learned potential PET-MAD, with D3's dispersion, relaxed 32 placings, and has a work of separation of 3.25 J/m² for this one", "ScRh₃ ends, before relaxing and in one cell of its face, in ScRh₃, ScRh₃ at 2.2 Å"], "other_endings": [], "bonding": "shortest distance across 2.81 Å (Ag–Rh, the film's atom first); contacts within 1.17 times their covalent radii and 0.7 Å of both atoms' shortest: Ag–Rh 34.3 per nm² at 2.81–2.88 Å, Ag–Sc 11.4 per nm² at 2.96 Å", "structure": {"cell_A": [[5.503, 0.0, 0.0], [-2.751, 4.765, 0.0], [0.0, 0.0, 38.4]], "symbols": "Sc Rh Rh Rh Sc Rh Rh Rh Sc Rh Rh Rh Sc Rh Rh Rh Sc Rh Rh Rh Sc Rh Rh Rh Ag Ag Ag Ag Ag Ag Ag Ag Ag Ag Ag Ag Ag Ag Ag Ag Ag Ag Ag Ag", "substrate_atoms": 24, "positions_from_the_learned_potential_A": [[2.75, 1.59, 7.53], [-1.37, 3.97, 7.61], [0.0, 1.6, 7.62], [1.37, 3.97, 7.61], [-0.0, 3.18, 9.81], [4.11, 0.8, 9.77], [2.75, 3.16, 9.77], [1.39, 0.8, 9.77], [5.5, 0.0, 12.02], [1.38, 2.38, 12.02], [2.75, 0.0, 12.02], [-1.38, 2.38, 12.02], [2.75, 1.59, 14.25], [-1.37, 3.97, 14.27], [0.0, 1.59, 14.27], [1.37, 3.97, 14.27], [-0.0, 3.17, 16.49], [4.12, 0.79, 16.5], [2.75, 3.17, 16.5], [1.38, 0.79, 16.5], [0.0, 0.0, 18.65], [1.37, 2.38, 18.73], [-0.0, 4.76, 18.73], [4.13, 2.38, 18.73], [2.75, 1.58, 30.87], [1.38, 0.79, 28.4], [-0.0, 4.76, 25.97], [2.74, 1.59, 23.56], [1.38, 0.8, 21.13], [-1.38, 3.97, 30.87], [2.75, 3.17, 28.4], [4.12, 2.38, 25.97], [-1.38, 3.97, 23.53], [2.75, 3.17, 21.12], [0.0, 1.58, 30.87], [4.13, 0.79, 28.4], [2.75, 4.76, 25.97], [-0.01, 1.59, 23.52], [4.12, 0.79, 21.12], [1.38, 3.97, 30.87], [0.0, 3.17, 28.4], [1.37, 2.38, 25.97], [1.37, 3.97, 23.52], [-0.0, 3.17, 21.06]], "relaxed_positions_A": [[2.75, 1.59, 7.53], [-1.37, 3.97, 7.61], [0.0, 1.6, 7.62], [1.37, 3.97, 7.61], [-0.0, 3.18, 9.81], [4.11, 0.8, 9.77], [2.75, 3.16, 9.77], [1.39, 0.8, 9.77], [5.5, 0.0, 12.02], [1.38, 2.38, 12.02], [2.75, 0.0, 12.02], [-1.38, 2.38, 12.02], [2.75, 1.59, 14.26], [-1.37, 3.96, 14.27], [0.0, 1.59, 14.27], [1.37, 3.97, 14.27], [-0.0, 3.18, 16.51], [4.13, 0.79, 16.5], [2.75, 3.18, 16.49], [1.37, 0.79, 16.49], [-0.0, 0.0, 18.63], [1.38, 2.38, 18.72], [-0.01, 4.76, 18.72], [4.13, 2.39, 18.72], [2.76, 1.58, 30.9], [1.39, 0.78, 28.43], [0.01, 4.76, 25.99], [2.75, 1.58, 23.58], [1.37, 0.8, 21.13], [-1.36, 3.96, 30.9], [2.76, 3.17, 28.43], [4.13, 2.37, 25.99], [-1.38, 3.97, 23.55], [2.75, 3.17, 21.13], [0.01, 1.58, 30.9], [4.14, 0.78, 28.43], [2.76, 4.76, 25.99], [-0.0, 1.59, 23.55], [4.12, 0.8, 21.12], [1.39, 3.96, 30.9], [0.01, 3.17, 28.43], [1.38, 2.37, 25.99], [1.37, 3.97, 23.55], [-0.0, 3.18, 21.05]], "largest_force_eV_per_A": 0.059}, "run_times": ["structure search with the learned potential PET-MAD and D3 (44 atoms): 112 s on 16 vCPUs (AMD EPYC).", "r²SCAN+rVV10 relaxation of a slab in our DFT code, 3 runs (20 to 44 atoms): 18 to 62 s each on 16 vCPUs (AMD EPYC).", "r²SCAN+rVV10 single point of a slab in our DFT code, 3 runs (20 to 44 atoms): 19 to 161 s each on 16 vCPUs (AMD EPYC, Intel Xeon)."]}